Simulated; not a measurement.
{"formula": "Sr2NiCoO6", "space_group": "I4/mmm", "property": "magnetocrystalline anisotropy and orbital moments", "method": {"name": "r²SCAN with spin–orbit coupling, by second variation with a local stand-in for r²SCAN's exchange–correlation kernel in the spins' response", "program": "dft", "known_error": "On 20 ferromagnetic metals in our tests, given their measured structures and orders, it had the measured easy direction for 15 and the anisotropy constant within a factor of two for 10, but another order can reverse its sign."}, "notes": ["The finest k-mesh has 2,744 points, with 72 empty bands and a smearing of 0.1 eV.", "An element's sites are numbered as they come in the structure.", "The remaining notes are on the crystal's structure and ground state.", "r²SCAN+U can choose the wrong magnetic order, or give one to a crystal that really has none."], "caution": "The crystal's structure or ground state is in some doubt; see the notes after the results.", "values": {"anisotropy_constant_MJ_per_m3": null}, "structure": {"cell": {"a": 5.468, "c": 7.495}, "sites": [["Sr", "4d", 0, 0.5, 0.25], ["Ni", "2a", 0, 0, 0], ["Co", "2b", 0, 0, 0.5], ["O", "4e", 0, 0, 0.2591], ["O", "8h", 0.2478, 0.2478, 0]], "relaxed_in": "r²SCAN+U (U = 2.4 eV on Ni and 2.3 eV on Co)", "starting_structure": "a calculated one from the Alexandria database"}, "ground_state": {"method": "r²SCAN+U", "program": "dft", "energy_above_hull_meV_per_atom": 107, "magnetic_order": "ferromagnetic"}, "notes_on_the_results": {"notes": ["None of the figures below is given as a value, since it is an oxide or a halide that comes out as a metal, which is often false and then spoils the anisotropy.", "Spin–orbit coupling is added to the collinear state by second variation. In r²SCAN the spin moments within atomic spheres are Ni 0.90, Co 2.31, O1 0.22, O2 0.08 μB. This calculation leaves out the U, so its moments and gap differ from the ground state's. The net spin moment gives μ₀M = 0.45 T. The magnetic atoms are taken to be those of Ni and Co.", "The spins come out lying in the plane at right angles to c. Along c they cost 0.398 meV per magnetic atom more, so K = −1.14 MJ/m³, to within about 0.14 from the k-points and their smearing.", "Orbital moments within atomic spheres, in second variation, with the spins along c and then along a, and positive where parallel to the atom's spin: Ni 0.048 and 0.056; Co 0.053 and 0.052; O1 0.000 and 0.003; O2 0.001 and 0.003 μB.", "The remaining notes are on the crystal's structure and ground state.", "The crystal comes out as a metal with its U, which suits insulators: a U favours moments, and an order of charges or orbitals that would open a gap can be missed."]}, "run_times": {"this_property": ["r²SCAN single point with force-theorem magnetic anisotropy (10 atoms, 7×7×7 k-mesh, spin-polarised): 62 s on 4 vCPUs (Intel Xeon).", "r²SCAN single point with force-theorem magnetic anisotropy (10 atoms, 7×7×7 k-mesh, 14×14×14 k-mesh for the non-self-consistent bands, spin-polarised): 55 s on 16 vCPUs (Intel Xeon).", "pymatgen, Ewald sums of magnetic dipoles: 1 s on 4 vCPUs (AMD EPYC).", "Together these used 19 vCPU-minutes."]}}